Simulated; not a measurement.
{"formula": "Sc2O2S", "space_group": "P6_3/mmc", "property": "electronic permittivity and Born charges", "method": {"name": "HSE06 perturbation theory, with the ions held, on the structure from r²SCAN", "program": "dft", "known_error": "In our tests of HSE06 on 19 crystals without moments, the electronic permittivity was typically 2% from the measured one, and at worst 35% too low."}, "notes": ["The indices and the reflectance, at normal incidence, hold well below the gap and above the vibrations, and the polarisability is by Clausius and Mossotti's relation. A single permittivity is a mean over directions, and the single index and the reflectance follow from the mean electronic permittivity. The principal indices are listed lowest first, and the birefringence is their spread.", "Tensors have x along a and y in the plane of a and b, and a Born tensor is that of the atom at its site's listed position, with a row for each direction of the field.", "The structure's stability wasn't tested in HSE06.", "The remaining notes are on the crystal's structure and ground state.", "The gap in r²SCAN is typically 20 to 30% too narrow, by our tests."], "structure": {"cell": {"a": 3.528, "c": 12.544}, "sites": [["Sc", "4f", "1/3", "2/3", 0.1066], ["O", "4f", "1/3", "2/3", 0.5652], ["S", "2b", 0, 0, 0.25]], "relaxed_in": "r²SCAN", "starting_structure": "a measured one from the Crystallography Open Database"}, "values": {"electronic_permittivity": 5.35, "refractive_index": 2.31, "principal_refractive_indices": [2.308, 2.317, 2.317], "birefringence": 0.009, "reflectance_below_the_gap": 0.157, "electronic_polarisability_Å3_per_formula_unit": 9.56, "electronic_permittivity_tensor": [[5.37, 0, 0], [0, 5.37, 0], [0, 0, 5.33]], "born_charges_e": [{"site": "Sc", "mean": 3.78, "tensor": [[3.69, 0, 0], [0, 3.69, 0], [0, 0, 3.97]]}, {"site": "O", "mean": -2.71, "tensor": [[-2.66, 0, 0], [0, -2.66, 0], [0, 0, -2.79]]}, {"site": "S", "mean": -2.16, "tensor": [[-2.06, 0, 0], [0, -2.06, 0], [0, 0, -2.36]]}]}, "ground_state": {"method": "r²SCAN", "program": "dft", "energy_above_hull_meV_per_atom": 0, "magnetic_order": "none"}, "run_times": {"this_property": ["HSE06 single point (10 atoms, 32 k-points): 6 s on 16 vCPUs (AMD EPYC).", "HSE06 DFPT permittivity and Born charges with their ground state (10 atoms, 32 k-points, 72-point k-mesh for the field's response in a reduced basis, 16-point k-mesh for the exact exchange in that response): 12 min on 16 vCPUs (AMD EPYC).", "Together these used 3.3 vCPU-hours."]}}